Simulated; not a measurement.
{"formula": "Ra2YbAg5S6", "space_group": "C2/m", "property": "magnetic ground state among collinear orders", "method": {"name": "r²SCAN", "program": "dft", "known_error": "On compounds of Ce, Yb and the actinides in our tests, it told rightly whether a magnet has a net moment or is an antiferromagnet in 29 of 41, and gave moments to 30 of 43 that have no magnetic order."}, "notes": ["The moments are spins alone, and a site's is that within a sphere whose radius is about 0.4 of its atom's shortest bond.", "The values with spin–orbit coupling rest on a further run, with no atom moved and the spins started along c. All the others leave it out.", "Nearly all the compounds of Ra from which the hull is built are copies of like elements' compounds, so a missing competing phase is likelier than usual.", "r²SCAN binds trivalent Yb too weakly, by about 0.6 eV for each Yb atom beyond its usual error, and divalent YbCl₂ by 0.4, in our tests against measurement. It also puts Yb's filled 4f levels too high, which narrows the gap of a compound of divalent Yb or closes it.", "r²SCAN can give a metal moments that are too large, or that the real one lacks, and can choose the wrong order."], "caution": "Some of these results are doubtful; see the notes after them.", "values": {"magnetic_order": "ferromagnetic", "kind_of_order_is_decided_in_this_method": false, "net_moment_μB_per_formula_unit": 0.79, "magnetisation_T": 0.027, "site_moments_μB": {"Yb": 0.6}, "spin_polarisation_at_fermi_level_percent": -59, "with_spin_orbit": {"sizes_of_spin_moments_μB": {"Yb": 0.51}, "net_spin_moment_μB_per_formula_unit": 0.67}, "without_it_on_the_same_k_points": {"sizes_of_spin_moments_μB": {"Yb": 0.6}, "net_spin_moment_μB_per_formula_unit": 0.74}, "list_of_orders": [{"order": "spins opposed in none of the Yb–Yb pairs at 4.23 Å, all at 7.39 Å and all at 11.18 Å", "energy_meV_per_magnetic_atom": -13.7}, {"order": "spins opposed in none of the Yb–Yb pairs at 4.23 Å, all at 7.39 Å and none at 11.18 Å", "energy_meV_per_magnetic_atom": -1.5}, {"order": "spins opposed in none of the Yb–Yb pairs at 4.23 Å, none at 7.39 Å and all at 11.18 Å", "energy_meV_per_magnetic_atom": 0.0}, {"order": "parallel spins", "energy_meV_per_magnetic_atom": 0}, {"order": "spins opposed in all of the Yb–Yb pairs at 4.23 Å, half at 7.39 Å and all at 11.18 Å", "energy_meV_per_magnetic_atom": 4.1}]}, "structure": {"cell": {"a": 14.174, "b": 4.225, "c": 11.184, "beta": 94.05}, "sites": [["Ag", "2a", 0, 0, 0], ["Ag", "4i", 0.022, 0, 0.2523], ["Ag", "4i", 0.36, 0, 0.0429], ["Ra", "4i", 0.252, 0, 0.7042], ["Yb", "2d", 0, 0.5, 0.5], ["S", "4i", 0.123, 0, 0.4526], ["S", "4i", 0.1582, 0, 0.0925], ["S", "4i", 0.42, 0, 0.2638]], "relaxed_in": "r²SCAN", "starting_structure": "a guess, made by putting other elements into another crystal's structure, with its cell estimated from like compounds, by learned potentials and a fit to DFT's volumes"}, "ground_state": {"method": "r²SCAN", "program": "dft", "energy_above_hull_meV_per_atom": 0}, "notes_on_the_results": {"notes": ["By their coarse meshes of k-points, the list's energies can be several meV off.", "The polarisation is averaged over about 0.1 eV, and is negative since it favours the minority spin.", "The magnetic order is undecided, since an order that lay near or below parallel spins in rougher runs has no final run on this structure. The values are for the lowest that has one.", "No state is clearly lower than this one, of those found from seven collinear starts. The list's distances and energies, per Yb, are from rougher runs with fewer k-points, on the structure to which parallel spins first relaxed. With the full k-points, the best other state lies 7.4 meV per Yb higher. Relaxing the crystal in its magnetic order failed or led to another order, so its structure is not its own minimum. The list leaves out further states, from +5.5 up.", "Parallel spins gain 10.8 meV per Yb by a distortion that changes the crystal's symmetry, to which an opposed order led. Much of that gain may come from another filling of the f orbitals, and not from the atoms' moves.", "Another order, which lay 1.5 meV per Yb below parallel spins in the rougher runs, has no final run on this state's structure. So their lead may be smaller.", "The ground state's Fermi level lies about 0.2 eV below a gap of about 1.7 eV, with 1 hole between them for every 14 atoms. It isn't a half-metal: the majority spin has a gap of 1.68 eV, but the Fermi level lies 0.21 eV below it.", "With an open 4f shell on Yb, the crystal may really have a gap: in our tests r²SCAN left none in NaYbS₂, to which HSE06 gave 2.2 eV."]}}